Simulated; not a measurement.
{"formula": "Fr3ZnF6", "space_group": "Fm-3m", "property": "orbital make-up of the electronic states", "method": {"name": "r²SCAN, with Löwdin's projections of the states", "program": "our DFT code", "known_error": "In our tests on 61 crystals, our DFT code and VASP agreed within 0.05 eV on a centre and 1 point on a share nine times in ten, but another choice of orbitals often changes a share by 10 to 60% of itself, and typically moves a centre by 0.1 eV, or by 0.3 for an early metal's d and 0.7 for a metal's p."}, "notes": ["Our DFT code projects the states on free atoms' orbitals, made orthogonal by Löwdin's method, and our own script averages over energy, so counts and shares are approximate.", "A shell's centre is the mean energy of the middle 80% of its filled states, over all its element's atoms, and its marks are the means around their 10% and 90% points. Its count includes its share of the bonds, so a formally empty shell has one too.", "What a shell has below the lowest energy that is counted, as in the 2s bands of N, O and F, is left out, so its count can be short.", "In our tests against measurement (in arXiv:1505.05245 and arXiv:2007.11150), r²SCAN put the d states of Zn and Cd 1.6 to 3.2 eV too high.", "Energies are from the Fermi level, and states are counted down to −12 eV, or −17 for Zn 3d. A shell may have gaps between its marks, so its centre is a mean and needn't be a level. Weight in a distant band can pull a mark far out, and the centre too.", "Densities of states are of both spins, and are converged to about 5%, except beside narrow peaks and in dips. Those at the Fermi level are averaged over about 0.1 eV, so beside a steep edge they take in its tail.", "The empty d shell of Fr isn't projected on, though those of Ca, Sr and Ba are. So the other atoms' figures take in part of that weight, and can read up to about a fifth higher than they would beside one of those three.", "The rest of the states lies in shells that aren't named, such as most elements' outer s, or in no orbital, as between the atoms. Most metals' empty p shells aren't projected on, so their neighbours' counts and shares take in part of that weight.", "The values leave out spin–orbit coupling.", "The remaining notes are on the crystal's structure and ground state.", "Nearly all the compounds of Fr from which the hull is built are copies of like elements' compounds, so a missing competing phase is likelier than usual.", "Without a U, r²SCAN can turn an insulating oxide or halide with moments into a metal.", "r²SCAN can give a metal moments that are too large, or that the real one lacks, and can choose the wrong order."], "caution": "The crystal's structure or ground state is in some doubt; see the notes after the results.", "values": {"filled_shells": {"Zn 3d": {"electrons_per_atom": 9.7, "centre_eV": -4.46, "lower_mark_eV": -5.5, "upper_mark_eV": -1.7}, "F 2p": {"electrons_per_atom": 5.7, "centre_eV": -1.91, "lower_mark_eV": -4.4, "upper_mark_eV": -1.0}}, "states_at_the_fermi_level_per_eV_per_atom": 0.37, "mean_states_per_eV_per_atom_in_ranges_from_the_fermi_level": {"−1.5 to 0 eV": 0.85, "−0.3 to 0 eV": 0.33, "0 to 0.3 eV": 0.33, "0 to 1.5 eV": 0.067}, "shares_at_the_fermi_level_percent": {"F 2p": 70, "Zn 3d": 23, "the rest": 7}, "states_at_the_fermi_level_per_eV_per_atom_of_its_element": {"Zn 3d": 0.87, "F 2p": 0.43}}, "structure": {"cell": {"a": 9.532}, "sites": [["Fr", "4a", 0, 0, 0], ["Fr", "8c", 0.25, 0.25, 0.25], ["Zn", "4b", 0.5, 0.5, 0.5], ["F", "24e", 0.2952, 0, 0]], "relaxed_in": "r²SCAN", "starting_structure": "a guess, made by putting other elements into another crystal's structure, with its cell estimated from like compounds, by learned potentials and a fit to DFT's volumes"}, "ground_state": {"method": "r²SCAN", "program": "our DFT code", "energy_above_hull_meV_per_atom": 0, "magnetic_order": "ferromagnetic", "kind_of_order_is_decided_in_this_method": false}, "notes_on_the_results": {"notes": ["Within 1.5 eV of the Fermi level the density of states, per eV and atom and averaged over about 0.1 eV, is highest (2.91) at −1.25 eV. It stays above half of that from −1.88 to −1.07 eV, which reaches beyond those 1.5 eV. Within 1.5 eV of the Fermi level it is lowest (0.000) at the upper end of that range.", "The remaining notes are on the crystal's structure and ground state.", "The crystal's relaxation began in space group C2/m with 10 atoms in the primitive cell, and ended within 0.03 Å of the higher symmetry of space group Fm-3m.", "The magnetic order is undecided, since the lowest states are too close to rank with confidence."]}, "run_times": {"this_property": ["Our DFT code, r²SCAN single point with density of states (10 atoms, 448 k-points, 2,352-point k-mesh for the density of states, spin-polarised): 3.2 min on 16 vCPUs (Intel Xeon)."]}}